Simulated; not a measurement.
{"formula": "CuSbOTe", "space_group": "Pbcm", "property": "orbital make-up of the electronic states", "method": {"name": "r²SCAN, with Löwdin's projections of the states", "program": "our DFT code", "known_error": "In our tests on 61 crystals, our DFT code and VASP agreed within 0.05 eV on a centre and 1 point on a share nine times in ten, but another choice of orbitals often changes a share by 10 to 60% of itself, and typically moves a centre by 0.1 eV, or by 0.3 for an early metal's d and 0.7 for a metal's p."}, "notes": ["Our DFT code projects the states on free atoms' orbitals, made orthogonal by Löwdin's method, and our own script averages over energy, so counts and shares are approximate.", "A shell's centre is the mean energy of the middle 80% of its filled states, over all its element's atoms, and its marks are the means around their 10% and 90% points. Its count includes its share of the bonds, so a formally empty shell has one too.", "What a shell has below the lowest energy that is counted, as in the 2s bands of N, O and F, is left out, so its count can be short.", "Energies are from the Fermi level, and states are counted down to −12 eV, or −17 for Sb 5s and Te 5s. A shell may have gaps between its marks, so its centre is a mean and needn't be a level. Weight in a distant band can pull a mark far out, and the centre too.", "Densities of states are of both spins, and are converged to about 5%, except beside narrow peaks and in dips. Those at the Fermi level are averaged over about 0.1 eV, so beside a steep edge they take in its tail.", "The rest of the states lies in shells that aren't named, such as most elements' outer s, or in no orbital, as between the atoms. Most metals' empty p shells aren't projected on, so their neighbours' counts and shares take in part of that weight.", "These states are calculated without spin–orbit coupling, which would split Sb 5p and Te 5p.", "The remaining notes are on the crystal's structure and ground state.", "r²SCAN puts Cu's and Ag's filled d levels too high, so such a compound's gap is typically 0.6 to 1.1 eV too narrow, and can close."], "structure": {"cell": {"a": 9.991, "b": 5.767, "c": 11.07}, "sites": [["Cu", "8e", 0.0081, 0.022, 0.1174], ["Sb", "4c", 0.4035, 0.25, 0], ["Sb", "4d", 0.3434, 0.8298, 0.25], ["O", "8e", 0.4751, 0.547, 0.6128], ["Te", "4c", 0.8271, 0.25, 0], ["Te", "4d", 0.178, 0.2466, 0.25]], "relaxed_in": "r²SCAN", "starting_structure": "a calculated one from the Open Quantum Materials Database"}, "values": {"filled_shells": {"Cu 3d": {"electrons_per_atom": 9.8, "centre_eV": -2.74, "lower_mark_eV": -3.9, "upper_mark_eV": -1.5}, "Sb 5s": {"electrons_per_atom": 1.7, "centre_eV": -8.76, "lower_mark_eV": -11.9, "upper_mark_eV": -2.9}, "Sb 5p": {"electrons_per_atom": 1.8, "centre_eV": -5.17, "lower_mark_eV": -7.8, "upper_mark_eV": -1.4}, "O 2p": {"electrons_per_atom": 4.9, "centre_eV": -5.72, "lower_mark_eV": -9.4, "upper_mark_eV": -3.4}, "Te 5s": {"electrons_per_atom": 1.8, "centre_eV": -11.82, "lower_mark_eV": -12.8, "upper_mark_eV": -6.9}, "Te 5p": {"electrons_per_atom": 4.6, "centre_eV": -3.37, "lower_mark_eV": -6.0, "upper_mark_eV": -0.8}}, "states_at_the_fermi_level_per_eV_per_atom": 0.04, "mean_states_per_eV_per_atom_in_ranges_from_the_fermi_level": {"−1.5 to 0 eV": 0.4, "−0.3 to 0 eV": 0.22, "0 to 0.3 eV": 0.035, "0 to 1.5 eV": 0.25}, "shares_at_the_fermi_level_percent": {"Te 5p": 53, "Cu 3d": 21, "Sb 5p": 12, "Sb 5s": 3, "O 2p": 3, "the rest": 7}, "states_at_the_fermi_level_per_eV_per_atom_of_its_element": {"Cu 3d": 0.034, "Sb 5s": 0.005, "Sb 5p": 0.019, "O 2p": 0.005, "Te 5s": 0.001, "Te 5p": 0.084}}, "ground_state": {"method": "r²SCAN", "program": "our DFT code", "energy_above_hull_meV_per_atom": 112, "magnetic_order": "none"}, "notes_on_the_results": {"notes": ["Within 1.5 eV of the Fermi level the density of states, per eV and atom and averaged over about 0.1 eV, is highest (0.73) at the lower end of that range. Within 1.5 eV of the Fermi level it is lowest (0.026) at +0.05 eV."]}, "run_times": {"this_property": ["Our DFT code, r²SCAN single point with density of states (32 atoms, 96 k-points, 504-point k-mesh for the density of states): 4.0 min on 16 vCPUs (Intel Xeon)."]}}